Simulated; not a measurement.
{"formula": "PtAg4", "space_group": "C2/m", "property": "electric field gradients and quadrupole couplings", "method": {"name": "r²SCAN", "program": "dft", "known_error": "These runs use's own PAW data, which differ from the ground state's."}, "notes": ["The gradients are for atoms at rest. Vzz is the tensor's principal value of largest size. A site's number counts its element's sites in the structure's order.", "Spin–orbit coupling is left out, which can move the gradients at and beside Pt. In our tests it moved some heavy elements' by next to nothing, and Bi's in Bi₂Se₃ by over half.", "We haven't compared a gradient at Pt with measurement, so the known error doesn't cover it."], "caution": "Some of these results are doubtful; see the notes after them.", "values": {"sites": {"Pt": {"Vzz_1e21_V_per_m2": -7.81, "asymmetry": 0.21, "Vzz_axis": "along b (towards a neighbouring Pt)"}, "Ag1": {"Vzz_1e21_V_per_m2": -3.64, "asymmetry": 0.08}, "Ag2": {"Vzz_1e21_V_per_m2": -2.81, "asymmetry": 0.63}}}, "structure": {"cell": {"a": 9.535, "b": 2.849, "c": 7.071, "beta": 119.22}, "sites": [["Pt", "2a", 0, 0, 0], ["Ag", "4i", 0.2039, 0, 0.8005], ["Ag", "4i", 0.4042, 0, 0.6073]], "relaxed_in": "r²SCAN", "starting_structure": "a calculated one from the Alexandria database"}, "ground_state": {"method": "r²SCAN", "program": "dft", "energy_above_hull_meV_per_atom": 15, "magnetic_order": "none"}, "notes_on_the_results": {"notes": ["At Pt, a coarser mesh of k-points changes the gradient by 5%.", "By Löwdin's projections in the DFT code, Pt's d orbitals hold 9.30 electrons, and dxy + dx²−y² − (dxz + dyz)/2 − dz² is +0.08, with z along the axis of Vzz. These counts move charge from anions to cations, so they compare only between sites with like neighbours, and to about 0.03 electron. A positive imbalance makes Vzz more positive, but uneven p orbitals, which aren't counted, often outweigh it.", "The gradient at Pt is what is left of large parts that cancel.", "At Ag1 and Ag2, a coarser mesh of k-points may change the gradient by up to a quarter, or by 0.04 × 10²¹ V/m² where it is small.", "The remaining notes are on the crystal's structure and ground state.", "Another structure of this formula, one from Alexandria in space group R-3m, lies 8 meV per atom below the crystal."]}, "run_times": {"this_property": ["r²SCAN single point with electric field gradients (5 atoms, 4,800 k-points): 43 s on 16 vCPUs (Intel Xeon).", "r²SCAN single point with electric field gradients on a coarser k-mesh as a check (5 atoms, 2,304 k-points): 37 s on 4 vCPUs (Intel Xeon).", "r²SCAN single point (5 atoms, 1,080 k-points): 31 s on 4 vCPUs (AMD EPYC).", "Together these used 16 vCPU-minutes."]}}